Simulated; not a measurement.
{"formula": "LiErSe2", "space_group": "R-3m", "property": "dielectric response", "method": {"name": "r²SCAN perturbation theory, at 0 K", "program": "our DFT code", "known_error": "In our tests against measurements, in r²SCAN, electronic permittivities of main-group and closed-shell compounds were typically 4% too high (65 crystals), and static ones under 20 were 4% off (85, mostly measured at room temperature), but no tested crystal had 4f in the core without being an oxide."}, "notes": ["The indices and the reflectance, at normal incidence, hold well below the gap and above the vibrations, and the polarisability is by Clausius and Mossotti's relation. A single permittivity is a mean over directions, and the single index and the reflectance follow from the mean electronic permittivity. The principal indices are listed lowest first, and the birefringence is their spread.", "Tensors have x along a and y in the plane of a and b, and a Born tensor is that of the atom at its site's listed position, with a row for each direction of the field.", "The listed frequencies are harmonic, at Γ and transverse, with each degenerate set given once. Stability away from Γ wasn't calculated.", "The remaining notes are on the crystal's structure and ground state.", "Er is calculated as trivalent, with its 4f electrons held in the core, so their moment and levels are left out. Its PAW file is pslibrary's, regenerated with an added f projector that was set by agreement with VASP.", "The gap in r²SCAN is usually too narrow, but the 4f levels that are left out, above all Pr's and Tb's, can really lie inside a wide gap, and make the real one narrower still."], "caution": "Some of these results are doubtful; see the notes after them.", "structure": {"cell": {"a": 4.019, "c": 19.422}, "sites": [["Li", "3a", 0, 0, 0], ["Er", "3b", 0, 0, 0.5], ["Se", "6c", 0, 0, 0.2498]], "relaxed_in": "r²SCAN", "starting_structure": "a calculated one from the Materials Project"}, "values": {"static_permittivity": 18.6, "electronic_permittivity": 6.03, "ionic_permittivity": 12.6, "refractive_index": 2.45, "principal_refractive_indices": [2.301, 2.528, 2.528], "birefringence": 0.227, "reflectance_below_the_gap": 0.177, "electronic_polarisability_Å3_per_formula_unit": 13.5, "static_permittivity_tensor": [[19.7, 0, 0], [0, 19.7, 0], [0, 0, 16.4]], "electronic_permittivity_tensor": [[6.39, 0, 0], [0, 6.39, 0], [0, 0, 5.3]], "born_charges_e": [{"site": "Li", "mean": 1.42, "tensor": [[1.25, 0, 0], [0, 1.25, 0], [0, 0, 1.75]]}, {"site": "Er", "mean": 3.53, "tensor": [[4.18, 0, 0], [0, 4.18, 0], [0, 0, 2.24]]}, {"site": "Se", "mean": -2.47, "tensor": [[-2.71, 0, 0], [0, -2.71, 0], [0, 0, -2.0]]}], "infrared_active_frequencies_cm-1": [119, 148, 154, 252], "permittivity_that_each_adds": [2.58, 3.17, 6.31, 0.54], "other_optical_frequencies_cm-1": [132, 174], "highest_polar_longitudinal_frequency_cm-1": 319}, "ground_state": {"method": "r²SCAN", "program": "our DFT code", "energy_above_hull_meV_per_atom": 0, "magnetic_order_without_4f_moments": "none"}, "notes_on_the_results": {"notes": ["The k-mesh may be coarse for the vibrations. It wasn't refined further, since a small error in their forces would change the static permittivity by under 4%.", "Of the 12.6 that the ions add to the mean permittivity, 6.31 comes from the vibration at 154 cm⁻¹ (kinetic energy 84% Li and 13% Se), 3.17 from that at 148 cm⁻¹ (47% Se, 33% Er and 21% Li) and 2.58 from that at 119 cm⁻¹ (47% Er, 39% Se and 14% Li). The polar vibrations' mean frequency, weighted by what each adds and taken over inverse squares, is 145 cm⁻¹.", "The lowest optical vibration's kinetic energy is 47% Er, 39% Se and 14% Li, and the highest one's 77% Li and 17% Er.", "The structure's symmetry forbids piezoelectricity.", "The remaining notes are on the crystal's structure and ground state.", "Learned potentials relaxed some other structures of this formula and put them higher, and DFT didn't calculate them, so one may still be lower."]}, "run_times": {"this_property": ["Our DFT code, r²SCAN DFPT Γ-point phonons, permittivity and Born charges with their ground state (4 atoms, 108 k-points, 864-point k-mesh for the field's response in a reduced basis, 1,176-point k-mesh for the sum of the electric susceptibility): 4.2 min on 4 vCPUs (AMD EPYC)."]}}